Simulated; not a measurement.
{"formula": "Ni2SnTe3", "space_group": "P-3m1", "property": "relaxed structure and formation energy", "method": {"name": "r²SCAN+rVV10", "program": "dft", "known_error": "On layered crystals in our tests, it missed measured formation enthalpies by 0.08 eV per atom and volumes by 1.9% on average. Its competing phases and elements may have used any of our builds. Put on one zero, their energies agreed within 0.13 meV per atom in nine of ten, but about one magnetic run in fifty ended in another state."}, "notes": ["A learned potential took the relaxation's first steps, and DFT finished it. No distortion of lower symmetry was looked for, except any that an order of spins or orbitals brings, so the crystal may be unstable against one.", "The values with spin–orbit coupling rest on a further run, with no atom moved. All the others leave it out.", "The hull is built from a list of measured and predicted phases of these elements, in the same method. Most of those were relaxed by a learned potential and then loosely by DFT, which in a few left the potential's cell as it was.", "In our tests the cohesive energies of 22 transition metals missed by 0.4 eV per atom on average, and a compound carries its elements' errors in proportion.", "The states at the Fermi level are averaged over about 0.1 eV.", "A label such as Ni1 counts that element's sites, in the structure's order.", "The formation energy is relative to ferromagnetic fcc Ni, grey Sn and trigonal Te.", "Our list of phases has no other structure of this formula, so none was compared."], "structure": {"cell": {"a": 7.64, "c": 5.301}, "sites": [["Ni", "1a", 0, 0, 0], ["Ni", "3e", 0.5, 0, 0], ["Sn", "2d", "1/3", "2/3", 0.2758], ["Te", "6i", 0.1714, 0.8286, 0.7588]], "relaxed_in": "r²SCAN+rVV10", "before_relaxation": {"source": "a calculated one from the Alexandria database", "space_group": "P-3m1", "cell": {"a": 7.714, "c": 5.39}, "sites": [["Ni", "1a", 0, 0, 0], ["Ni", "3e", 0.5, 0, 0], ["Sn", "2d", "1/3", "2/3", 0.2772], ["Te", "6i", 0.171, 0.829, 0.7606]]}}, "values": {"formation_energy_eV_per_atom": -0.227, "energy_above_hull_meV_per_atom": 45, "cohesive_energy_eV_per_atom": 3.69, "band_gap_eV": 0.0, "states_at_fermi_level_per_eV_per_atom": 0.6, "unenhanced_sommerfeld_coefficient_mJ_per_K2_per_mol_of_atoms": 1.42, "density_g_per_cm3": 7.67, "volume_Å3_per_atom": 22.33, "magnetic_order": "none", "formation_energy_with_spin_orbit_eV_per_atom": -0.22, "band_gap_with_spin_orbit_eV": 0.0, "states_at_fermi_level_with_spin_orbit_per_eV_per_atom": 0.6, "dimensions_of_bonding": 2, "is_polar": false, "nearest_neighbours_Å": {"Ni–Te": 2.52, "Ni–Sn": 2.65}, "neighbours": {"Ni1": "6 Te at 2.60 Å [NiTe₆ octahedron, angles 82 to 98°]", "Ni2": "4 Te at 2.52 Å and 2 Sn at 2.65 Å", "Sn": "3 Ni at 2.65 Å and 3 Te at 3.34 Å [3 more Te at 3.48 Å]", "Te": "3 Ni (2 at 2.52 and 1 at 2.60 Å) and 1 Sn at 3.34 Å"}, "shortest_distances_of_other_pairs_Å": {"Ni–Ni": 3.82}, "lowest_mixture_of_other_formulas": [{"formula": "Ni2SnTe2", "space_group": "P6_3/mmc", "share_of_atoms": 0.556, "formation_energy_eV_per_atom": -0.285, "structure_is_by_analogy": true}, {"formula": "NiTe2", "space_group": "P-3m1", "share_of_atoms": 0.333, "formation_energy_eV_per_atom": -0.245, "structure_is_from": "the Materials Project"}, {"formula": "SnTe", "space_group": "Fm-3m", "share_of_atoms": 0.111, "formation_energy_eV_per_atom": -0.283, "structure_is_from": "the Materials Project"}], "energy_above_that_mixture_meV_per_atom": 45}, "notes_on_the_results": {"notes": ["Through its 6 Te, Ni1 shares edges with 6 Ni, and corners with 6 Sn. Through its 4 Te, Ni2 shares edges with 2 Ni and 2 Sn, and corners with 4 Ni (Ni–Te–Ni 98°). Through its 3 Te, Sn shares edges with 3 Ni, and corners with 3 Ni.", "The strongest bonds, judged by their lengths, form layers, and the shortest contact between those is Sn–Te at 3.34 Å. The longer bonds between the layers would make it count as three-dimensional if all were about 0.1 Å shorter, so calling it layered says little about how firmly the layers hold.", "The relaxed crystal is itself among the listed phases, one from Alexandria.", "Weak moments appear on a coarse mesh of k-points, but not on the finest."]}, "run_times": {"relaxation_and_ground_state": ["The learned potential PET-OMat, first guess at the structure, which DFT may not use (12 atoms): 7 s on 4 vCPUs (AMD EPYC).", "r²SCAN+rVV10 single point, 3 runs (12 atoms): from 10 s (60 k-points, spin-polarised, light settings) to 20 s (36 k-points, spin-polarised) on 4 vCPUs (AMD EPYC), summing to 43 s.", "r²SCAN+rVV10 single point, 12 runs (spin-polarised, light settings): from 9 s (12 atoms, 60 k-points) to 73 s (24 atoms, 90 k-points) on 16 vCPUs (AMD EPYC), summing to 4.7 min.", "r²SCAN+rVV10 relaxation, 4 runs (12 atoms): from 19 s (480 k-points, 5 steps) to 49 s (480 k-points, spin-polarised, 5 steps) on 16 vCPUs (AMD EPYC), summing to 2.5 min.", "r²SCAN+rVV10 single point with band energies (12 atoms, 200 k-points, bands at 132 k-points): 30 s on 16 vCPUs (AMD EPYC).", "r²SCAN+rVV10 single point with density of states (12 atoms, 72 k-points, 576-point k-mesh for the density of states): 9 s on 16 vCPUs (AMD EPYC).", "r²SCAN+rVV10+SOC single point with density of states (12 atoms, 72 k-points, 576-point k-mesh for the density of states): 22 s on 16 vCPUs (AMD EPYC).", "Together these used 2.3 vCPU-hours."]}}